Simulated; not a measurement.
{"formula": "CdZnSeS", "space_group": "P3m1", "property": "surface energy and band edges", "of": {"face": "(1 0 -1 2)", "terminations": ["half a plane of Cd, with Se at 0.51 Å beneath it as cut", "half a plane of Cd, with S at 0.95 Å beneath it as cut"]}, "method": {"name": "r²SCAN on a slab, with HSE06 for the band edges that are marked so", "program": "dft", "known_error": "In our tests on ten faces, ionisation energies were on average 0.4 eV off in HSE06 and 0.8 in r²SCAN, and up to 1.1 and 1.7 too low (MgO), and seven faces' affinities 0.3 and 0.4 eV off on average, and up to 0.9 and 1.2; the surface energy is untested."}, "notes": ["The band edges are the crystal's own, and leave out the face's states in the gap, which either side may hold.", "The cut leaves half of one plane on each side, and a face that ends in a whole plane can have very different values.", "The cut breaks 3.8 Cd–S (2.53 Å), 2.5 Zn–S (2.33 Å), 2.5 Zn–Se (2.48 Å) and 1.3 Cd–Se (2.65 Å) bonds per nm², for the two new faces together.", "The slab's two sides differ, so its energy and stress are their means, and any pair of numbers is in the order of the terminations.", "The slab is bare and stoichiometric. A learned potential (PET-OMat) chose its cut and starting positions, from which r²SCAN relaxed it, with its middle held. A reconstruction may have been missed.", "The remaining notes are on the crystal's structure and ground state.", "The gap in r²SCAN is typically 20 to 30% too narrow, by our tests."], "caution": "Some of these results are doubtful; see the notes after them.", "structure": {"cell": {"a": 4.074, "c": 6.691}, "sites": [["Cd", "1a", 0, 0, 0], ["Zn", "1b", "1/3", "2/3", 0.4852], ["Se", "1a", 0, 0, 0.6043], ["S", "1b", "1/3", "2/3", 0.1374]], "relaxed_in": "r²SCAN", "starting_structure": "a calculated one from the Open Quantum Materials Database", "slab": {"atoms": 72, "thickness_A": 21.8, "surface_cell": {"a": 8.15, "b": 9.72, "gamma": 90.0}}}, "values": {"mean_surface_energy_J_per_m2": 0.63, "ionisation_energy_eV": [5.93, 6.39], "electron_affinity_eV": [4.23, 4.69], "ionisation_energy_hse06_eV": [6.28, 6.75], "electron_affinity_hse06_eV": [4.04, 4.5], "filled_surface_states_above_valence_top_eV": 0.83, "mean_tensile_surface_stress_averaged_over_directions_N_per_m": 0.1, "outer_atoms_move_out_from_slab_middle_A": [{"Cd": -1.1}, {"Cd": -1.05}]}, "ground_state": {"method": "r²SCAN", "program": "dft", "energy_above_hull_meV_per_atom": 41, "magnetic_order": "none"}, "notes_on_the_results": {"notes": ["Relaxing moves Cd atoms by up to 1.1 Å, so the values are of a face that has rearranged, and may no longer end as it was cut.", "Another cut of this face gives 0.71 J/m², as the mean of its two sides."]}, "run_times": {"this_property": ["The learned potential PET-OMat, first guess at the structure, which DFT may not use (4 atoms): 7 s on 4 vCPUs (AMD EPYC).", "The learned potential PET-OMat, screening and relaxations of candidate slabs, 4 runs (at most 128 atoms): from 27 s (1 face) to 3.1 min (12 faces) on 16 vCPUs (AMD EPYC), summing to 6.2 min.", "r²SCAN relaxation in a fixed cell, 8 runs (cell with vacuum): from 11 s (16 atoms, 12 k-points, 4 steps) to 2.5 min (72 atoms, 4 k-points, 8 steps) on 16 vCPUs, summing to 6.5 min.", "r²SCAN single point, 11 runs: from 6 s (4 atoms, 108 k-points) to 67 s (4 atoms, 2,128 k-points) on 4 vCPUs (AMD EPYC), summing to 4.8 min.", "r²SCAN single point, 16 runs: from 18 s (48 atoms, 4 k-points, cell with vacuum) to 9.1 min (72 atoms, 42 k-points, cell with vacuum) on 16 vCPUs (AMD EPYC), summing to 28 min.", "r²SCAN single point with band energies, 4 runs (cell with vacuum): from 29 s (24 atoms, 15 k-points, bands at 26 k-points) to 3.1 min (72 atoms, 9 k-points, bands at 17 k-points) on 16 vCPUs (AMD EPYC), summing to 7.3 min.", "r²SCAN single point with band energies, 2 runs (4 atoms, bands at 1 k-point): 5 s (75 k-points) and 7 s (144 k-points) on 4 vCPUs (AMD EPYC).", "HSE06 single point (4 atoms, 144 k-points): 10 s on 16 vCPUs (AMD EPYC).", "HSE06 single point, 4 runs (cell with vacuum): from 26 s (16 atoms, 6 k-points) to 3.8 min (48 atoms, 4 k-points) on 16 vCPUs (AMD EPYC), summing to 6.8 min.", "Together these used 15 vCPU-hours.", "These runs were for 6 cuts of its faces together."]}}